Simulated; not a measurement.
{"formula": "La2Pt3CuSn4", "space_group": "P-4m2", "property": "orbital make-up of the electronic states", "method": {"name": "r²SCAN, with Löwdin's projections of the states", "program": "our DFT code", "known_error": "In our tests on 61 crystals, our DFT code and VASP agreed within 0.05 eV on a centre and 1 point on a share nine times in ten, but another choice of orbitals often changes a share by 10 to 60% of itself, and typically moves a centre by 0.1 eV, or by 0.3 for an early metal's d and 0.7 for a metal's p."}, "notes": ["Our DFT code projects the states on free atoms' orbitals, made orthogonal by Löwdin's method, and our own script averages over energy, so counts and shares are approximate.", "A shell's centre is the mean energy of the middle 80% of its filled states, over all its element's atoms, and its marks are the means around their 10% and 90% points. Its count includes its share of the bonds, so a formally empty shell has one too.", "Energies are from the Fermi level, and states are counted down to −12 eV, or −17 for La 5d, Sn 5s and Sn 5p. A shell may have gaps between its marks, so its centre is a mean and needn't be a level. Weight in a distant band can pull a mark far out, and the centre too.", "Densities of states are of both spins, and are converged to about 5%, except beside narrow peaks and in dips. Those at the Fermi level are averaged over about 0.1 eV, so beside a steep edge they take in its tail.", "The rest of the states lies in shells that aren't named, such as most elements' outer s, or in no orbital, as between the atoms. Most metals' empty p shells aren't projected on, so their neighbours' counts and shares take in part of that weight.", "The d shell of La is wide enough to take in part of the neighbours' states, so its weight in the filled states and at the Fermi level can be too high.", "The f shell of La is empty in the free atom, so its count is mixed in from other states, and its weight in the filled states and at the Fermi level depends much on the projection.", "These states are calculated without spin–orbit coupling, which would split Pt 5d and Sn 5p."], "structure": {"cell": {"a": 4.568, "c": 10.767}, "sites": [["La", "2g", 0, 0.5, 0.2406], ["Pt", "1a", 0, 0, 0], ["Pt", "2g", 0, 0.5, 0.6298], ["Cu", "1b", 0.5, 0.5, 0], ["Sn", "1c", 0.5, 0.5, 0.5], ["Sn", "1d", 0, 0, 0.5], ["Sn", "2g", 0, 0.5, 0.874]], "relaxed_in": "r²SCAN", "starting_structure": "a calculated one from the Alexandria database"}, "values": {"filled_shells": {"La 5d": {"electrons_per_atom": 2.1, "centre_eV": -2.35, "lower_mark_eV": -7.0, "upper_mark_eV": -0.3}, "La 4f": {"electrons_per_atom": 0.2, "centre_eV": -1.74, "lower_mark_eV": -4.8, "upper_mark_eV": -0.2}, "Pt 5d": {"electrons_per_atom": 9.0, "centre_eV": -3.62, "lower_mark_eV": -5.1, "upper_mark_eV": -1.9}, "Cu 3d": {"electrons_per_atom": 9.7, "centre_eV": -3.03, "lower_mark_eV": -3.8, "upper_mark_eV": -2.3}, "Sn 5s": {"electrons_per_atom": 1.4, "centre_eV": -7.9, "lower_mark_eV": -9.9, "upper_mark_eV": -2.5}, "Sn 5p": {"electrons_per_atom": 2.8, "centre_eV": -3.27, "lower_mark_eV": -6.3, "upper_mark_eV": -0.6}}, "states_at_the_fermi_level_per_eV_per_atom": 0.41, "mean_states_per_eV_per_atom_in_ranges_from_the_fermi_level": {"−1.5 to 0 eV": 0.56, "−0.3 to 0 eV": 0.45, "0 to 0.3 eV": 0.41, "0 to 1.5 eV": 0.37}, "shares_at_the_fermi_level_percent": {"Sn 5p": 33, "La 5d": 31, "Pt 5d": 16, "La 4f": 5, "Sn 5s": 4, "Cu 3d": 3, "the rest": 8}, "states_at_the_fermi_level_per_eV_per_atom_of_its_element": {"La 5d": 0.63, "La 4f": 0.11, "Pt 5d": 0.21, "Cu 3d": 0.1, "Sn 5s": 0.042, "Sn 5p": 0.34}}, "ground_state": {"method": "r²SCAN", "program": "our DFT code", "energy_above_hull_meV_per_atom": 13, "magnetic_order": "none"}, "notes_on_the_results": {"notes": ["Within 1.5 eV of the Fermi level the density of states, per eV and atom and averaged over about 0.1 eV, is highest (0.66) at −1.10 eV. Within 1.5 eV of the Fermi level it is lowest (0.31) at +1.10 eV."]}, "run_times": {"this_property": ["Our DFT code, r²SCAN single point with density of states (10 atoms, 256 k-points, 1,350-point k-mesh for the density of states): 41 s on 16 vCPUs (AMD EPYC)."]}}